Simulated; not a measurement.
{"material": "amorphous Sc₀.₇Si₀.₃O₁.₆₅ on GaN", "family": "amorphous insulators on GaN and silicon carbide", "design": {"channel": "GaN", "host": "Sc", "guest": "Si", "share": 0.3, "nitrogen": 0}, "what": "one cell of amorphous Sc₀.₇Si₀.₃O₁.₆₅", "formula": "Sc28O66Si12", "method": "Quenched from the melt with the learned potential PET-MAD, which also gave the vibrations, and relaxed with its cell in r²SCAN (our DFT code). The gap with vibrations is from one snapshot, so its difference from the gap at rest is noisy. A gap is at Γ. It passes over one filled level for every 20 anions, and up to as many empty ones that are spread over fewer than ten atoms. The number of empty levels that are passed over is 0 in r²SCAN, 0 in HSE06, and in dielectric-dependent PBE0 0 at rest and 1 in the snapshot. So those four gaps may not all end on the same level. With no empty level passed over in each, and the same filled ones, the gaps would be 4.55, 5.84, 6.91 and 6.60 eV. Our DFT code is version 0.2.0, and VASP is version 6.6.1, in our patched build r10. PET-MAD gives forces in two ways, as the gradient of its energy and by a quicker direct prediction, which needn't agree with it. This cell was quenched with the gradient, and the glasses in the method's own check against measurements with the direct forces. The optical permittivity is from r²SCAN in VASP.", "check_against_measurements": {"summary": "Barriers for holes were compared with 18 photoemission values from three groups, mostly of simple oxides on GaN. A change of insulator within one group's values was 0.63 eV off, against 1.03 eV for predicting no change, but among the metal oxides alone it was hardly better than predicting no change. Barriers for electrons failed the same check (1.6 eV off, no better than no change), and oxynitrides, the interface's own dipole and the other properties are unchecked.", "properties": {"barrier for holes": {"bar": "missed, with an error in a change of 0.63 eV, where 0.5 was allowed and predicting no change gives 1.03", "least_change_taken_as_resolved": "0.65 eV"}}, "failed": {"barrier for electrons": "an error in a change of 1.63 eV, against a bar of 0.50 and 1.60 for predicting no change"}}, "known_limit": "Against 12 measured cases on GaN and SiC, ten of this method's conduction edges were within about 0.8 eV, as often high as low. MgO's was about 3 eV too low, and that of an oxide of Al and Ti 1.5 eV too high. So a change in the barrier for electrons between insulators was no better than predicting none.", "caveats": ["By our own rule, a cell is partly crystallised if its cations' strongest Bragg peak is over half a perfect crystal's. Glassy ones have 0.15 to 0.4 of it, and some lie between.", "The hybrid's gaps of these glasses can miss those of real films by about 2 eV either way. Silica's is 9.9 eV against a measured 8.9 (Afanas'ev and Stesmans, 2000), and MgO's barriers on GaN are 2.3 eV for holes and 0.1 for electrons, against a measured 1.2 and 2.8 (Supardan and colleagues, 2019)."], "quench_ps": 14.1, "partly_crystallised": false, "density_g_cm3": 3.372, "optical_permittivity_zz": 3.588, "gap_ev": {"r2scan": 4.555, "hse06": 5.839, "dielectric_dependent_pbe0": 6.912, "dielectric_dependent_pbe0_with_vibrations": 6.678}, "cations": {"Sc": {"anions_around": 6.0, "median_bond_angstrom": 2.12}, "Si": {"anions_around": 4.083, "median_bond_angstrom": 1.627}}, "largest_force_left_ev_angstrom": 0.043, "structure_from_learned_potential": {"lattice_angstrom": [[10.953, 0.0, 0.0], [0.0, 10.953, 0.0], [0.0, 0.0, 10.953]], "sites_fractional": [["O", 0.2116, 0.9813, 0.9873], ["Si", 0.6721, 0.8974, 0.493], ["O", 0.0822, 0.6601, 0.1715], ["O", 0.3388, 0.902, 0.4804], ["Sc", 0.6466, 0.935, 0.9301], ["Sc", 0.0643, 0.6907, 0.7234], ["Sc", 0.3135, 0.5647, 0.6644], ["Sc", 0.6159, 0.9874, 0.2076], ["Sc", 0.8104, 0.4141, 0.3587], ["Sc", 0.919, 0.9723, 0.3969], ["O", 0.4693, 0.9751, 0.9961], ["O", 0.2645, 0.605, 0.3531], ["O", 0.9721, 0.5038, 0.3078], ["O", 0.5089, 0.653, 0.3257], ["O", 0.5557, 0.5045, 0.158], ["O", 0.4364, 0.5823, 0.8182], ["O", 0.5045, 0.1888, 0.8303], ["Sc", 0.8717, 0.7733, 0.0257], ["O", 0.0038, 0.8778, 0.1282], ["O", 0.7902, 0.0409, 0.2682], ["O", 0.8071, 0.3651, 0.5305], ["O", 0.969, 0.101, 0.0405], ["O", 0.4402, 0.393, 0.6504], ["Sc", 0.37, 0.093, 0.9057], ["O", 0.8707, 0.4687, 0.7477], ["O", 0.5624, 0.2153, 0.512], ["O", 0.0667, 0.0682, 0.3253], ["O", 0.2805, 0.5173, 0.1132], ["O", 0.9136, 0.2536, 0.3107], ["O", 0.3442, 0.2461, 0.4838], ["O", 0.2213, 0.8526, 0.223], ["O", 0.2473, 0.7647, 0.9434], ["Sc", 0.7882, 0.6491, 0.7815], ["Si", 0.0547, 0.217, 0.3117], ["Si", 0.2109, 0.2915, 0.5345], ["Si", 0.5255, 0.6839, 0.8851], ["O", 0.6178, 0.3703, 0.9697], ["O", 0.0463, 0.6194, 0.5453], ["O", 0.0651, 0.8708, 0.8043], ["Si", 0.1974, 0.8823, 0.8701], ["O", 0.3285, 0.3267, 0.2418], ["Sc", 0.3635, 0.7638, 0.3666], ["Si", 0.7609, 0.4136, 0.6609], ["O", 0.54, 0.2604, 0.1657], ["O", 0.4595, 0.6988, 0.0214], ["O", 0.7182, 0.0552, 0.8075], ["O", 0.9829, 0.98, 0.5723], ["Sc", 0.5841, 0.6061, 0.4946], ["Sc", 0.4849, 0.3786, 0.8311], ["O", 0.7557, 0.5831, 0.4133], ["Si", 0.9839, 0.1854, 0.9165], ["Sc", 0.3576, 0.8549, 0.0795], ["Sc", 0.2886, 0.5773, 0.9478], ["O", 0.6755, 0.5383, 0.6539], ["O", 0.0263, 0.4567, 0.0692], ["Sc", 0.1246, 0.5198, 0.4231], ["Si", 0.0824, 0.7958, 0.227], ["O", 0.4235, 0.0884, 0.2677], ["Sc", 0.216, 0.3466, 0.0676], ["O", 0.4117, 0.6629, 0.5523], ["O", 0.1506, 0.5418, 0.8146], ["Sc", 0.1105, 0.0365, 0.6804], ["Si", 0.9754, 0.5563, 0.1656], ["O", 0.7366, 0.997, 0.5836], ["O", 0.3322, 0.3897, 0.9191], ["O", 0.587, 0.9704, 0.396], ["Sc", 0.9977, 0.4566, 0.8848], ["Sc", 0.6146, 0.125, 0.6653], ["O", 0.1197, 0.3035, 0.4147], ["O", 0.7973, 0.8407, 0.8696], ["Sc", 0.1142, 0.0393, 0.1336], ["O", 0.7869, 0.8401, 0.418], ["O", 0.8478, 0.6255, 0.1349], ["Sc", 0.5927, 0.6934, 0.1635], ["Sc", 0.8279, 0.1729, 0.1548], ["Si", 0.4034, 0.2108, 0.19], ["Sc", 0.3952, 0.4998, 0.2657], ["Sc", 0.8591, 0.9446, 0.7235], ["Sc", 0.8904, 0.6941, 0.4728], ["O", 0.5265, 0.8123, 0.8126], ["O", 0.6857, 0.3045, 0.7305], ["O", 0.4778, 0.842, 0.2141], ["O", 0.4813, 0.013, 0.6313], ["Sc", 0.4097, 0.8378, 0.6452], ["O", 0.9405, 0.6454, 0.8904], ["O", 0.5003, 0.4356, 0.4235], ["Sc", 0.4338, 0.0583, 0.4568], ["O", 0.2781, 0.9679, 0.7738], ["O", 0.8671, 0.2766, 0.9309], ["O", 0.0998, 0.2777, 0.9163], ["O", 0.2155, 0.4352, 0.5659], ["Sc", 0.6971, 0.2149, 0.9023], ["O", 0.6952, 0.842, 0.0973], ["O", 0.2431, 0.734, 0.6959], ["O", 0.6593, 0.6338, 0.914], ["O", 0.5991, 0.7891, 0.5591], ["Si", 0.4695, 0.329, 0.5194], ["O", 0.8783, 0.7528, 0.6541], ["O", 0.7478, 0.3533, 0.1827], ["Si", 0.617, 0.3782, 0.1172], ["O", 0.6896, 0.0949, 0.0505], ["O", 0.3275, 0.1814, 0.0642], ["O", 0.168, 0.1959, 0.632], ["O", 0.0126, 0.8047, 0.3577], ["O", 0.1165, 0.2285, 0.1791], ["O", 0.9785, 0.0961, 0.7973]]}, "structure_after_r2scan": {"lattice_angstrom": [[10.948, 0.009, 0.024], [0.009, 10.954, -0.19], [0.024, -0.19, 10.893]], "sites_fractional": [["O", 0.2181, 0.9771, 0.9784], ["Si", 0.6717, 0.8945, 0.4891], ["O", 0.0862, 0.6623, 0.1689], ["O", 0.3367, 0.9027, 0.4845], ["Sc", 0.6478, 0.9369, 0.9298], ["Sc", 0.0545, 0.6869, 0.7275], ["Sc", 0.3141, 0.5607, 0.6746], ["Sc", 0.6077, 0.991, 0.2077], ["Sc", 0.8131, 0.4163, 0.3571], ["Sc", 0.9104, 0.975, 0.4017], ["O", 0.4728, 0.9757, 0.9995], ["O", 0.2653, 0.6082, 0.357], ["O", 0.9744, 0.5131, 0.3105], ["O", 0.5062, 0.6598, 0.3328], ["O", 0.5585, 0.5109, 0.1619], ["O", 0.4366, 0.577, 0.8246], ["O", 0.5078, 0.1865, 0.8293], ["Sc", 0.8649, 0.7709, 0.0258], ["O", 0.9982, 0.8757, 0.1248], ["O", 0.78, 0.0469, 0.273], ["O", 0.8077, 0.3611, 0.5262], ["O", 0.9633, 0.1029, 0.037], ["O", 0.4378, 0.3935, 0.6527], ["Sc", 0.3718, 0.088, 0.9054], ["O", 0.8732, 0.4698, 0.7424], ["O", 0.5616, 0.2152, 0.511], ["O", 0.0548, 0.0655, 0.3205], ["O", 0.2831, 0.5132, 0.1191], ["O", 0.9179, 0.2603, 0.302], ["O", 0.3437, 0.2448, 0.4841], ["O", 0.2164, 0.8597, 0.221], ["O", 0.243, 0.7605, 0.9514], ["Sc", 0.7834, 0.6488, 0.7788], ["Si", 0.0556, 0.2132, 0.3072], ["Si", 0.209, 0.2896, 0.5347], ["Si", 0.5245, 0.6819, 0.8896], ["O", 0.6166, 0.3712, 0.971], ["O", 0.0528, 0.6258, 0.5465], ["O", 0.0671, 0.8692, 0.7976], ["Si", 0.2101, 0.8585, 0.8448], ["O", 0.3267, 0.328, 0.2492], ["Sc", 0.3574, 0.7719, 0.3585], ["Si", 0.7615, 0.4116, 0.6584], ["O", 0.5416, 0.2699, 0.1721], ["O", 0.4563, 0.6985, 0.0252], ["O", 0.7197, 0.0526, 0.8038], ["O", 0.986, 0.9738, 0.5723], ["Sc", 0.5816, 0.6077, 0.4983], ["Sc", 0.4828, 0.3736, 0.833], ["O", 0.7555, 0.5822, 0.4176], ["Si", 0.9833, 0.1857, 0.9148], ["Sc", 0.3524, 0.8596, 0.075], ["Sc", 0.2874, 0.5758, 0.9563], ["O", 0.6738, 0.5351, 0.6553], ["O", 0.0286, 0.4567, 0.0689], ["Sc", 0.1288, 0.5194, 0.4244], ["Si", 0.0789, 0.7998, 0.2245], ["O", 0.4308, 0.0932, 0.2672], ["Sc", 0.2173, 0.3427, 0.0673], ["O", 0.4106, 0.6612, 0.569], ["O", 0.1498, 0.5421, 0.813], ["Sc", 0.1139, 0.0333, 0.6799], ["Si", 0.9784, 0.5597, 0.1666], ["O", 0.7443, 0.9982, 0.5731], ["O", 0.328, 0.3887, 0.9179], ["O", 0.5823, 0.9627, 0.395], ["Sc", 0.9969, 0.4544, 0.8829], ["Sc", 0.6217, 0.1263, 0.6606], ["O", 0.119, 0.2995, 0.4145], ["O", 0.7971, 0.8401, 0.8682], ["Sc", 0.1103, 0.0323, 0.1205], ["O", 0.7842, 0.8342, 0.4097], ["O", 0.8508, 0.627, 0.1366], ["Sc", 0.5877, 0.6995, 0.1672], ["Sc", 0.823, 0.1714, 0.1578], ["Si", 0.4064, 0.2153, 0.1928], ["Sc", 0.3967, 0.5008, 0.2697], ["Sc", 0.8624, 0.9422, 0.7228], ["Sc", 0.8938, 0.6945, 0.4674], ["O", 0.525, 0.8076, 0.8162], ["O", 0.688, 0.3043, 0.7293], ["O", 0.4696, 0.8443, 0.2146], ["O", 0.4891, 0.0129, 0.6287], ["Sc", 0.4158, 0.8406, 0.6477], ["O", 0.9377, 0.6445, 0.888], ["O", 0.4993, 0.4362, 0.4268], ["Sc", 0.4332, 0.0582, 0.4589], ["O", 0.2861, 0.9667, 0.767], ["O", 0.8693, 0.2814, 0.9228], ["O", 0.1024, 0.2728, 0.9168], ["O", 0.2155, 0.4345, 0.5674], ["Sc", 0.6984, 0.2154, 0.9009], ["O", 0.6904, 0.8441, 0.0984], ["O", 0.2472, 0.7469, 0.7247], ["O", 0.6603, 0.6367, 0.9186], ["O", 0.6019, 0.7908, 0.5625], ["Si", 0.4686, 0.3291, 0.5194], ["O", 0.8755, 0.7497, 0.6525], ["O", 0.7504, 0.357, 0.1805], ["Si", 0.6187, 0.3833, 0.1191], ["O", 0.6881, 0.0977, 0.0478], ["O", 0.3373, 0.1861, 0.0624], ["O", 0.1662, 0.1947, 0.6305], ["O", 0.0101, 0.8084, 0.3559], ["O", 0.1252, 0.2183, 0.1772], ["O", 0.978, 0.0938, 0.7943]]}, "run_times": ["r²SCAN and HSE06 on the channel's crystal in our DFT code (4 atoms): 11 s on 16 vCPUs (Intel Xeon).", "melt and quench of the insulator on the channel with PET-MAD, 10 runs (291 atoms): 1,056 to 1,921 s each on 16 vCPUs (AMD EPYC, Intel Xeon).", "r²SCAN relaxation of the stack in our DFT code, 10 runs (381 atoms): 415 to 1,038 s each on 16 vCPUs (AMD EPYC, Intel Xeon).", "melt, quench and vibrations of the glass with PET-MAD, on its energy's gradient, 6 runs (106 atoms): 4,862 to 5,026 s each on 4 vCPUs (AMD EPYC).", "r²SCAN relaxation of the glass in our DFT code, 6 runs (106 atoms): 108 to 220 s each on 16 vCPUs (AMD EPYC, Intel Xeon).", "levels of the glass in our DFT code, once with HSE06 and twice with dielectric-dependent PBE0, 6 runs (106 atoms): 182 to 493 s each on 16 vCPUs (AMD EPYC, Intel Xeon)."]}